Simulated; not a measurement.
{"film": "Mo", "face": "Mo(110)", "precursor": "MoHCp(CO)3", "co_reactants": ["O2", "NH3"], "abbreviations": {"CpH": "cyclopentadiene, C5H6", "Cp": "cyclopentadienyl, C5H5"}, "about": "A calculated cycle of thermal atomic layer deposition (ALD), in growth on one face of the film itself, so it says nothing of nucleation on another material. Its values are calculated, and use a measurement only where they say so. The precursor and the process may never have been tried, and volatility wasn't calculated. * marks an adsorbed species, (g) a gas and (s) a solid. Formulas show which atoms are joined, and no multiple bonds.", "caveat": "In rev-vdW-DF2's tests of this slab with Cl, CO and an adatom, a finer k-mesh than the energies' moved an energy of adsorption by up to 0.03 eV (1.5%), a wider cell (where the site was the same) by 0.02 eV (0.8%), and more held layers by 0.02 eV (0.9%), where the percentages are of those energies' mean size. ", "series": ["Thermal ALD on Mo(110) with O2 and then NH3, in which the metal's precursor changes", "Thermal ALD on Mo(110) from MoHCp(CO)3, in which the co-reactant changes", "Thermal ALD from MoHCp(CO)3 and O2 and then NH3, in which the film or its face changes"], "conditions": "MoHCp(CO)3 at 10 Pa for 2 s, then O2 at 100 Pa for 10 s, then NH3 at 100 Pa for 10 s, each followed by 5 s in vacuum.", "method": {"slab": "The slab was cut from the crystal at rev-vdW-DF2's lattice (a = 3.149 Å), and is 6.7 Å thick, with its lowest 50% of atoms held.", "dft": "Plane-wave PAW DFT in our DFT code. Each adsorbed fragment and each step was calculated alone on a slab about 11 to 14 Å wide. Learned potentials proposed poses and paths, and rev-vdW-DF2 gave the structures and the adsorbates' harmonic vibrations. r²SCAN+rVV10, optB88-vdW and RPBE are single points on those. optB88-vdW is close kin to rev-vdW-DF2, so their agreement shows little. RPBE has no dispersion, and can leave a molecule unbound on those structures, which acts as a false barrier to its landing, so its kinetics means little for bulky precursors.", "network": "The steps were listed by rule: the loss of each ligand, the scissions of small fragments, chosen transfers of H and of ligands, and the ways to volatile products. A step outside that list may be faster. A metal complex or silane that any of our cycles doses is taken only in the pose in which it lands, even where a step makes it on the face. Some have a form that is lower by 0.2 to about 2 eV, so such a step can be far too slow. A larger ligand breaks down only by the one or two routes that a rough search with the learned potential PET-MAD found easiest, and takes H in one order. That choice matters: for one Ru precursor, adding other cycles' carbon fragments cut the growth 7 to 600 times, and the precursor's own deposition thousands of times.", "rates": "Harmonic transition-state theory, on the adsorbates' own modes less a saddle's lowest, with those under 50 cm⁻¹ raised to that, and ideal gases with their full entropy. There's no tunnelling, and equivalent paths count once. Diffusion and a molecule's landing in its adsorbed state are assumed to have no barrier. An atom joins or leaves a solid, with no barrier, as a bare adatom. On a flat face a lone one usually lies well above the solid, so the last ligand may leave more easily at a real step or island. A metal atom can also do so with one of the face's O, as at a kink, and in a further run with one halogen. Either can give etching, which may or may not be real. Where DFT's layers of a compound film's own elements, or of Al or Zn, gather into islands, atoms also pass straight between those and the solids, which can speed etching as well as growth, though a step's values are a lone adatom's. Other atoms first have to leave theirs.", "simulation": "Our own mean-field rate equations, with 15 sites a nm² and nothing fitted to measurements, ran from the clean face for up to 100 cycles. Residues can go on building up for thousands, so even a growth that isn't marked as still changing may later fall, or stop. By-products never return, one with a metal, Si or B but no C or H leaves no faster than its vapour pressure in that functional allows (where it isn't also a reactant, and the calculated solids and 100 Pa of O2 can make it up; RPBE's is often many powers of ten above the others', and can give false etching), and the face keeps its structure. In a cycle, residues stay on top and block the face, and a solid that their chemical potentials favour is only noted. The precursor was also run by itself, on the steps that all its cycles on this face share, and once more with its metal's carbides, nitrides, oxides and phosphides free to grow and one atomic layer of the film within reach. Any carbon of its own can also become graphite, with no barrier, in a third such run, and in no other. In those three its own O, and its N except on a nitride, are crowded as its other fragments are. No other solid has a surface of its own, so the model can miss the growth of an oxide that ends a real window. The cycles ended sooner only where they repeated exactly, or were very slow to integrate. Any others are marked as still changing if their deposit varied by over 5% plus 0.005 atoms a nm² in the last 30, unless they swing. A swing's mean can depend on the time steps. Bare foreign adatoms that are under 1e-20 a site name no solid, unless the face also holds islands of them, or bare carbon chains.", "crowding": "A fragment's binding weakens as in DFT's layers of it, or of one with the same two or more atoms other than H, and steeply beyond the densest, which a small cell can make too sharp for a large ligand. Any other, and NH3, is raised by the layer's spreading pressure times its van der Waals footprint, and if it's volatile by at most its binding. Any attraction in DFT's layers is left out, unless single atoms gather into islands. A gas with a calculated vapour pressure counts as volatile above 1e-4 Pa, a sharp switch that can itself start or stop the growth. Only this cycle's own layers lend their curves, so another cycle on this face may crowd the same fragment differently. A molecule that may lie on top of the layer takes almost no room, so one that evaporates slowly can pile up past a layer. A metal complex's saddle is raised as its reactants are, and any other by the mean of its two sides. There are no hydrogen bonds between unlike species, so NH3 and H2O are hindered too much. In 5678 of our rev-vdW-DF2 calculations of a fragment or a saddle in a layer of another, made after this rule was chosen, the mean rise was 0.52 eV, and 0.80 eV by this rule, whose mean error was 0.50 eV (77% of the rises' mean size). 40% of those layers were of O, CO, Cl or F, and 75% on pure metals. A full layer can jam, since a step's products need their whole size in it, which can give a false lack of growth. Growth can be very sensitive to those sizes: making one residue 7% smaller cut one cycle's a hundredfold, and giving fragments that differ only in H their own sizes, in place of one, moved some onsets by over 200 K, in several functionals alike. The model also assumes that H crowds only H, that bare metal atoms crowd only each other, that a co-reactant's own O, N, halogen, Si, B, Al or Zn species crowd only each other (but for O beside a halide or oxide precursor), and that all the rest crowd each other. In DFT's layers those groups do crowd each other. The assumption stands in for a real layer's defects and for reactions on top of it, so the groups' amounts can add up to more than a real face holds. One further run has a single group. Where a layer was calculated in two cells, and its lone fragment binds more strongly in the wider one than in the narrower, that gain is left out, as is any smaller repulsion."}, "checks_against_measurements": ["This model missed our pass mark against published processes (70% of each outcome right, and temperatures within 50 K, better than guessing their median and 75% in order). So did an earlier version, whose cases guided its changes. It ran at its own doses, on flat faces, and is fitted to no case, but wasn't built blind to any. Growth counted, self-limited or not, at any temperature that the paper tried, unless one foreign solid stayed favoured. The figures are rev-vdW-DF2's. Its new cases are too few for a pass. Of 6 processes that grew the metal, it grew it in 3, but all of those are just old cases with one more dose. In 6 that grew an oxide or a nitride, it grew no metal, but nothing else either. For 7 precursors, its temperatures of decomposition were a mean 219 K from the published ones (42% of the absolute temperature; +162 K with its sign), or 120 K (23%; +40 K) if their carbon can become graphite, against 85 K for guessing their median. Many of the published ones are only upper bounds, and one is disputed. On the old cases, which are no test of the changes, it grew the metal in 19 of the 24 that did (RPBE in 4, and rev-vdW-DF2 in 2 if every adsorbate crowds every other), and wrongly in 3 of the 11 that didn't. It was off by 78 K (16%; +58 K) in 18 lowest reported temperatures of growth, against 47 K for guessing, and by 267 K (50%; +255 K) in 8 of decomposition, or 126 K (24%; +37 K) with graphite, against 86 K. Temperatures outside 50 to 650 °C count as those ends, and without graphite 9 of the 15 precursors didn't decompose below 650 °C. Most of the processes that grew the metal burn the ligands of Ru, Rh or Ir, and none confirms the model's growth from a chloride, or of a silicide or an aluminide.", "Against the tabulated enthalpies of 26 whole reactions of 12 precursors (halides, carbonyls and RuO₄), for each molecule of precursor, the mean absolute error was 1.57 eV (47% of the mean size) in rev-vdW-DF2, 1.59 (47%) in r²SCAN+rVV10, 1.94 (57%) in optB88-vdW and 1.76 (52%) in RPBE. Every one was too far uphill in every method, so the methods' spread doesn't show this error. VASP repeated three of them in all but RPBE, and was a further 0.05 to 0.36 eV uphill (2% to 13% of the error). In rev-vdW-DF2, 93 differences between them of over 0.3 eV (5.1 on average) were 15% off, and 95% had the right sign. So rev-vdW-DF2 missed our pass mark (0.5 eV and 15%). For 3 that burn two precursors' ligands, the mean absolute error was 5.53 eV (8.9% of the mean size) in rev-vdW-DF2, 4.46 (7.1%) in r²SCAN+rVV10, 5.67 (9.1%) in optB88-vdW and 4.88 (7.8%) in RPBE. So rev-vdW-DF2 missed our pass mark (the same).", "Against 15 barriers of small molecules on Ru, Rh, Ir and NiAl, derived from measurements (three are those of functionals that match molecular beams, one of them RPBE), the mean absolute error was 0.41 eV (46% of the mean size) in rev-vdW-DF2, 0.50 (55%) in r²SCAN+rVV10, 0.35 (39%) in optB88-vdW and 0.16 (18%) in RPBE. On average rev-vdW-DF2 put the 7 from the gas 0.56 eV (77%) too low, the 5 splittings on the surface 0.29 eV (31%) too low and the 3 recombinations 0.28 eV (22%) too high. In rev-vdW-DF2, 29 differences between them of over 0.2 eV (0.87 on average) were 58% off, and 86% had the right sign. So rev-vdW-DF2 missed our pass mark (0.2 eV and 25%, with differences under 50% off and 85% right in sign). RPBE met it. Trends between faces are barely tested. No measured case had a halogen, a precursor or a large ligand, or was on Mo or a silicide.", "Against 9 binding energies of H, O and small molecules on Ru, Rh and Ir, derived from measurements, the mean absolute error was 0.33 eV (29% of the mean size) in rev-vdW-DF2, 0.49 (43%) in r²SCAN+rVV10, 0.33 (29%) in optB88-vdW and 0.29 (25%) in RPBE. In rev-vdW-DF2, all of them were too strong. RPBE's error is mostly that of NH₃ and two alkanes, which it binds too weakly or not at all. In rev-vdW-DF2, 7 differences between them of over 0.2 eV (0.61 on average) were 25% off, and 100% had the right sign. So rev-vdW-DF2 missed our pass mark (0.2 eV and 25%, with differences under 50% off and 85% right in sign). Trends between faces are barely tested. No measured case had a halogen, a precursor or a large ligand, or was on Mo or a compound."], "this_network": {"fragments": 104, "steps": {"with a saddle": 178, "with no saddle on their lowest proposed path": 2, "with an estimated top": 9, "dropped, since a fragment of theirs falls apart by itself": 1}, "layers": 18}, "how_steps_are_given": "Each functional's list is the reaction energy and the barrier (electronic, in eV), and log10 of the rate constant per second at 200, 300 and 400 °C. All are for the bare face, and count from reactants that lie apart, so crowding changes them. A rate is the constant times each reactant's coverage, and a landing's is for one site at its dose's pressure. The bonds and the prefactor are rev-vdW-DF2's, and the prefactor goes with the electronic barrier at 300 °C. The lists of fastest steps rank only scissions, chosen transfers and desorption, and not additions or most other reverse steps, which may be faster.", "cycle": {"simulation": "rev-vdW-DF2's at 400 °C", "outcome": "self-limited growth", "its last cycle's balance for each Mo atom, to two figures, without traces but with side reactions, which an endless supply of gas can make huge": "MoHCp(CO)3(g) + 4 O2(g) → Mo(s) + 0.21 CpH(g) + 4 CO2(g) + 2.9 CO(g) + 2.4 H2(g)", "route": "One closed route along that cycle's net flows, for one unit of Mo. Others run beside it, so its net reaction needn't be the balance. On balance this route takes up no NH3.", "net": {"reaction": "MoHCp(CO)3(g) + 5 O2(g) → Mo(s) + 5 CO2(g) + 3 CO(g) + 3 H2(g)", "electronic energy, and free energy at 200, 300 and 400 °C with each gas at 1 bar, in eV": {"rev-vdW-DF2": [-17.46, -20.91, -21.54, -22.17], "r²SCAN+rVV10": [-16.91, -20.36, -20.99, -21.62], "optB88-vdW": [-17.65, -21.1, -21.73, -22.36], "RPBE": [-17.54, -21.0, -21.62, -22.25]}, "agreement": "The functionals agree on the sign at 300 °C, where they differ by up to 0.74 eV, or 3% of its mean size.", "by_other_methods": {"about": "Enthalpy at 298 K, partly from measurement. The gases and the solid's free atoms are in each method, in Gaussians, with rev-vdW-DF2's vibrations. The atoms condense by their elements' measured enthalpies of sublimation (CRC Handbook, 2000), and a compound forms from its elements in rev-vdW-DF2. It has no spin–orbit coupling, whose lowering of a heavy atom would put deposition further downhill. No rate or simulation uses it. Against the tabulated enthalpies of 12 reductions of gaseous halides and oxides by H₂, the mean absolute error was 0.46 eV (20% of the mean size) in ωB97M-V, 0.55 (23%) in ωB97M(2) and 0.35 (15%) in CCSD(T). So ωB97M-V missed our pass mark (0.5 eV and 15%). On the 26 reactions by which the slabs' methods were checked, the mean absolute error was 0.72 eV (21% of the mean size) in ωB97M-V, 0.85 (25%) in ωB97M(2) and 0.32 (9.4%) in CCSD(T). On the 3 that burn ligands, the mean absolute error was 1.68 eV (2.7% of the mean size) in ωB97M-V, 1.68 (2.7%) in ωB97M(2) and 0.32 (2.1%) in CCSD(T) (on the 1 that gave a value). No scored case had Rh or Ir.", "enthalpy_at_25_°C_eV": {"CCSD(T)": -20.28, "ωB97M-V": -20.19, "ωB97M(2)": -19.68}}}, "doses": [{"dose": "MoHCp(CO)3", "sum": "MoHCp(CO)3(g) → Mo(s) + 3 CO(g) + 3 H2(g) + 5/2 C2*", "steps": [{"step": "MoHCp(CO)3(g) → MoHCp(CO)3*", "rev-vdW-DF2": [-5.47, 0.0, 3.7, 3.7, 3.6], "r²SCAN+rVV10": [-5.98, 0.0, 3.7, 3.7, 3.6], "optB88-vdW": [-5.23, 0.0, 3.7, 3.7, 3.6], "RPBE": [-2.89, 0.0, 3.7, 3.7, 3.6]}, {"step": "MoHCp(CO)3* → MoCp(CO)3* + H*, with no saddle by assumption", "note": "Many starts of MoHCp(CO)3* fell apart as they relaxed on the learned potential PET-MAD, so the simulation lets it split and rejoin with no saddle, beside any path that has one. DFT didn't test that.", "reaction_energy_eV": {"rev-vdW-DF2": -1.09, "r²SCAN+rVV10": -1.2, "optB88-vdW": -1.07, "RPBE": -1.14}}, {"step": "MoCp(CO)3* → MoCp(CO)2* + CO*", "rev-vdW-DF2": [0.14, 0.48, 8.3, 9.2, 9.8], "r²SCAN+rVV10": [0.05, 0.49, 8.3, 9.2, 9.8], "optB88-vdW": [0.1, 0.46, 8.5, 9.4, 10.0], "RPBE": [0.01, 0.44, 8.8, 9.6, 10.2], "bonds_at_the_saddle": "Mo–C 2.69 Å", "log10_prefactor": 13.4}, {"step": "CO* → CO(g)", "times": "3", "rev-vdW-DF2": [1.97, 1.97, -4.7, -1.1, 1.4], "r²SCAN+rVV10": [2.17, 2.17, -6.7, -2.8, -0.1], "optB88-vdW": [1.91, 1.91, -4.0, -0.5, 1.8], "RPBE": [1.45, 1.45, 0.9, 3.5, 5.3], "log10_prefactor": 16.2}, {"step": "MoCp(CO)2* + H* → MoHCp(CO)2*", "rev-vdW-DF2": [0.35, 0.41, 8.5, 9.3, 9.9], "r²SCAN+rVV10": [0.42, 0.51, 7.5, 8.4, 9.1], "optB88-vdW": [0.37, 0.43, 8.3, 9.2, 9.7], "RPBE": [0.36, 0.36, 8.5, 9.3, 9.9], "bonds_at_the_saddle": "Mo–H 2.29 Å", "log10_prefactor": 12.9}, {"step": "MoHCp(CO)2* → MoHCp(CO)* + CO*", "rev-vdW-DF2": [0.32, 0.45, 8.3, 9.2, 9.7], "r²SCAN+rVV10": [0.26, 0.45, 8.3, 9.2, 9.8], "optB88-vdW": [0.24, 0.41, 8.7, 9.5, 10.0], "RPBE": [0.06, 0.41, 8.8, 9.5, 10.1], "bonds_at_the_saddle": "Mo–C 2.60 Å", "log10_prefactor": 13.1}, {"step": "MoHCp(CO)* → MoH(Cp)* + CO*", "note": "Its top isn't a converged saddle, but is held where a learned potential's was. In DFT further bonds parted beyond its top.", "rev-vdW-DF2": [0.61, 0.95, 3.4, 5.2, 6.4], "r²SCAN+rVV10": [0.66, 0.96, 3.2, 5.0, 6.3], "optB88-vdW": [0.7, 0.91, 3.9, 5.6, 6.7], "RPBE": [1.02, 1.02, 3.6, 5.4, 6.6], "log10_prefactor": 13.5}, {"step": "MoH(Cp)* → Mo(Cp)* + H*", "rev-vdW-DF2": [0.06, 0.33, 9.8, 10.4, 10.8], "r²SCAN+rVV10": [0.04, 0.34, 9.7, 10.3, 10.7], "optB88-vdW": [0.07, 0.36, 9.4, 10.1, 10.5], "RPBE": [0.06, 0.35, 9.6, 10.2, 10.6], "bonds_at_the_saddle": "Mo–H 2.90 Å", "log10_prefactor": 13.3}, {"step": "Mo(Cp)* → Mo* + (Cp)*", "rev-vdW-DF2": [-0.03, 0.15, 11.0, 11.3, 11.5], "r²SCAN+rVV10": [-0.05, 0.18, 10.7, 11.1, 11.3], "optB88-vdW": [-0.07, 0.11, 11.4, 11.7, 11.9], "RPBE": [-0.12, 0.11, 11.4, 11.6, 11.8], "bonds_at_the_saddle": "Mo–C 3.27 Å", "log10_prefactor": 12.6}, {"step": "(Cp)* → CHCHCHCHCH*", "rev-vdW-DF2": [-0.53, 0.63, 6.7, 7.8, 8.6], "r²SCAN+rVV10": [-0.61, 0.65, 6.6, 7.7, 8.5], "optB88-vdW": [-0.52, 0.66, 6.4, 7.6, 8.4], "RPBE": [-0.46, 0.69, 6.2, 7.4, 8.2], "bonds_at_the_saddle": "C–C 2.00 Å", "log10_prefactor": 13.4}, {"step": "CHCHCHCHCH* → CHCHCCHCH* + H*", "rev-vdW-DF2": [-0.44, 0.43, 10.5, 11.0, 11.4], "r²SCAN+rVV10": [-0.53, 0.4, 10.7, 11.2, 11.6], "optB88-vdW": [-0.42, 0.48, 9.9, 10.5, 11.0], "RPBE": [-0.38, 0.49, 9.8, 10.5, 10.9], "bonds_at_the_saddle": "C–H 1.54 Å", "log10_prefactor": 14.8}, {"step": "CHCHCCHCH* → CHCHC* + C2H2*", "rev-vdW-DF2": [-0.74, 0.59, 7.0, 8.1, 8.9], "r²SCAN+rVV10": [-0.89, 0.61, 6.8, 7.9, 8.7], "optB88-vdW": [-0.68, 0.65, 6.4, 7.6, 8.4], "RPBE": [-0.75, 0.61, 6.9, 8.0, 8.8], "bonds_at_the_saddle": "C–C 1.98 Å", "log10_prefactor": 13.3}, {"step": "CHCHC* → CHC* + CH*", "rev-vdW-DF2": [-0.91, 0.38, 9.2, 9.9, 10.3], "r²SCAN+rVV10": [-1.03, 0.37, 9.4, 10.0, 10.4], "optB88-vdW": [-0.91, 0.4, 9.0, 9.7, 10.2], "RPBE": [-0.94, 0.39, 9.2, 9.8, 10.3], "bonds_at_the_saddle": "C–C 1.86 Å", "log10_prefactor": 13.2}, {"step": "C2H2* → CHC* + H*", "rev-vdW-DF2": [-0.03, 1.07, 3.5, 5.3, 6.5], "r²SCAN+rVV10": [-0.08, 1.12, 3.0, 4.8, 6.1], "optB88-vdW": [-0.01, 1.1, 3.2, 5.0, 6.3], "RPBE": [0.01, 1.12, 3.0, 4.9, 6.2], "bonds_at_the_saddle": "C–H 1.69 Å", "log10_prefactor": 14.7}, {"step": "CHC* → C2* + H*", "times": "2", "rev-vdW-DF2": [-0.15, 1.0, 3.8, 5.5, 6.6], "r²SCAN+rVV10": [-0.21, 1.02, 3.6, 5.3, 6.5], "optB88-vdW": [-0.14, 1.05, 3.3, 5.1, 6.3], "RPBE": [-0.1, 1.05, 3.3, 5.0, 6.3], "bonds_at_the_saddle": "C–H 1.39 Å", "log10_prefactor": 14.3}, {"step": "CH* → C* + H*", "rev-vdW-DF2": [-0.01, 1.11, 2.3, 4.2, 5.5], "r²SCAN+rVV10": [-0.03, 1.18, 1.5, 3.5, 4.9], "optB88-vdW": [0.04, 1.17, 1.6, 3.6, 5.0], "RPBE": [0.16, 1.24, 0.9, 3.0, 4.5], "bonds_at_the_saddle": "C–H 1.53 Å", "log10_prefactor": 13.9}, {"step": "2 C* → C2*", "times": "1/2", "rev-vdW-DF2": [-0.13, 1.65, -4.3, -1.3, 0.9], "r²SCAN+rVV10": [-0.1, 1.72, -5.0, -1.9, 0.4], "optB88-vdW": [-0.21, 1.57, -3.5, -0.6, 1.4], "RPBE": [-0.35, 1.39, -1.5, 1.1, 2.8], "bonds_at_the_saddle": "C–C 2.06 Å", "log10_prefactor": 13.2}, {"step": "2 H* → H2*, with no saddle by assumption", "times": "3", "note": "Many starts of H2* fell apart as they relaxed on the learned potential PET-MAD, so the simulation lets it split and rejoin with no saddle, beside any path that has one. DFT didn't test that.", "reaction_energy_eV": {"rev-vdW-DF2": 1.01, "r²SCAN+rVV10": 1.13, "optB88-vdW": 0.99, "RPBE": 0.95}}, {"step": "H2* → H2(g)", "times": "3", "rev-vdW-DF2": [0.4, 0.4, 10.5, 11.1, 11.6], "r²SCAN+rVV10": [0.49, 0.49, 9.5, 10.3, 10.9], "optB88-vdW": [0.35, 0.35, 11.0, 11.6, 11.9], "RPBE": [0.21, 0.21, 12.6, 12.8, 13.0], "log10_prefactor": 14.7}, {"step": "Mo* → Mo(s)", "reaction_energy_eV": {"rev-vdW-DF2": -1.12, "r²SCAN+rVV10": -1.18, "optB88-vdW": -1.03, "RPBE": -0.99}}]}, {"dose": "O2", "sum": "5 O2(g) + 5/2 C2* → 5 CO2(g)", "steps": [{"step": "O2(g) → O2*", "times": "5", "rev-vdW-DF2": [-1.65, 0.0, 5.2, 5.1, 5.1], "r²SCAN+rVV10": [-1.42, 0.0, 5.2, 5.1, 5.1], "optB88-vdW": [-1.7, 0.0, 5.2, 5.1, 5.1], "RPBE": [-1.24, 0.0, 5.2, 5.1, 5.1]}, {"step": "O2* → 2 O*, with no saddle by assumption", "times": "5", "note": "Many starts of O2* fell apart as they relaxed on the learned potential PET-MAD, so the simulation lets it split and rejoin with no saddle, beside any path that has one. DFT didn't test that.", "reaction_energy_eV": {"rev-vdW-DF2": -6.85, "r²SCAN+rVV10": -7.38, "optB88-vdW": -6.89, "RPBE": -6.29}}, {"step": "C2* + O* → CCO*", "times": "5/2", "rev-vdW-DF2": [2.17, 2.7, -15.2, -10.2, -6.7], "r²SCAN+rVV10": [2.36, 2.87, -17.0, -11.7, -8.0], "optB88-vdW": [2.22, 2.74, -15.7, -10.6, -7.0], "RPBE": [1.98, 2.7, -15.2, -10.2, -6.7], "bonds_at_the_saddle": "C–O 1.58 Å", "log10_prefactor": 13.5}, {"step": "CCO* → CO* + C*", "times": "5/2", "rev-vdW-DF2": [-0.3, 0.84, 4.9, 6.4, 7.5], "r²SCAN+rVV10": [-0.37, 0.89, 4.4, 6.1, 7.2], "optB88-vdW": [-0.3, 0.79, 5.4, 6.9, 7.9], "RPBE": [-0.23, 0.64, 7.0, 8.2, 9.1], "bonds_at_the_saddle": "C–C 1.78 Å", "log10_prefactor": 13.9}, {"step": "C* + O* → CO*", "times": "5/2", "rev-vdW-DF2": [1.73, 2.56, -13.8, -9.0, -5.7], "r²SCAN+rVV10": [1.88, 2.79, -16.1, -11.0, -7.4], "optB88-vdW": [1.71, 2.54, -13.5, -8.8, -5.5], "RPBE": [1.4, 2.42, -12.3, -7.8, -4.7], "bonds_at_the_saddle": "C–O 1.88 Å", "log10_prefactor": 13.5}, {"step": "CO* + O* → CO2*", "times": "5", "rev-vdW-DF2": [1.47, 1.74, -5.9, -2.7, -0.4], "r²SCAN+rVV10": [1.56, 1.86, -7.2, -3.8, -1.3], "optB88-vdW": [1.51, 1.76, -6.1, -2.8, -0.5], "RPBE": [1.58, 1.77, -6.2, -2.9, -0.6], "bonds_at_the_saddle": "C–O 1.66 Å", "log10_prefactor": 12.6}, {"step": "CO2* → CO2(g)", "times": "5", "rev-vdW-DF2": [1.55, 1.55, 0.1, 3.0, 5.0], "r²SCAN+rVV10": [1.77, 1.77, -2.2, 1.0, 3.3], "optB88-vdW": [1.54, 1.54, 0.2, 3.1, 5.1], "RPBE": [0.58, 0.58, 10.5, 11.6, 12.3], "log10_prefactor": 16.7}]}]}, "competing_reactions": {"fastest_steps_of_each_reactant_and_ligand": {"MoHCp(CO)3*": [{"step": "MoHCp(CO)3* → MoCp(CO)3* + H*", "rev-vdW-DF2": [-1.09, 0.01, 13.0, 13.1, 13.1], "r²SCAN+rVV10": [-1.2, 0.01, 13.0, 13.1, 13.1], "optB88-vdW": [-1.07, 0.01, 13.0, 13.1, 13.1], "RPBE": [-1.14, 0.01, 13.0, 13.1, 13.1], "bonds_at_the_saddle": "Mo–H 2.08 Å", "log10_prefactor": 13.1}, {"step": "MoHCp(CO)3* → MoHCp(CO)2* + CO*", "rev-vdW-DF2": [-0.61, 0.03, 12.3, 12.3, 12.4], "r²SCAN+rVV10": [-0.73, 0.01, 12.5, 12.5, 12.5], "optB88-vdW": [-0.61, 0.02, 12.4, 12.5, 12.5], "RPBE": [-0.77, 0.01, 12.5, 12.5, 12.5], "bonds_at_the_saddle": "Mo–C 2.45 Å", "log10_prefactor": 12.6}, {"step": "MoHCp(CO)3* → MoH(cyclo[CCHCHCHCH])(CO)3* + H*", "rev-vdW-DF2": [-0.04, 1.72, -2.4, 0.5, 2.5], "r²SCAN+rVV10": [-0.1, 1.82, -3.5, -0.4, 1.8], "optB88-vdW": [0.06, 1.82, -3.4, -0.3, 1.8], "RPBE": [0.2, 2.03, -5.7, -2.2, 0.2], "bonds_at_the_saddle": "C–H 1.54 Å", "log10_prefactor": 15.6}, {"step": "MoHCp(CO)3* → MoHCp(CO)3(g)", "rev-vdW-DF2": [5.47, 5.47, -38.0, -27.7, -20.6], "r²SCAN+rVV10": [5.98, 5.98, -43.4, -32.2, -24.4], "optB88-vdW": [5.23, 5.23, -35.4, -25.6, -18.8], "RPBE": [2.89, 2.89, -10.5, -5.0, -1.2], "log10_prefactor": 20.4}], "O2*": [{"step": "O2* → 2 O*", "rev-vdW-DF2": [-6.85, 0.08, 11.6, 11.7, 11.8], "r²SCAN+rVV10": [-7.38, 0.05, 11.9, 12.0, 12.1], "optB88-vdW": [-6.89, 0.08, 11.6, 11.8, 11.9], "RPBE": [-6.29, 0.14, 11.0, 11.2, 11.4], "bonds_at_the_saddle": "O–O 1.30 Å", "log10_prefactor": 12.4}, {"step": "O2* → O2(g)", "rev-vdW-DF2": [1.65, 1.65, -1.2, 1.7, 3.7], "r²SCAN+rVV10": [1.42, 1.42, 1.2, 3.7, 5.4], "optB88-vdW": [1.7, 1.7, -1.8, 1.2, 3.3], "RPBE": [1.24, 1.24, 3.1, 5.3, 6.8], "log10_prefactor": 16.2}], "NH3*": [{"step": "NH3* + N* → NH2* + NH*", "rev-vdW-DF2": [-0.63, 0.58, 7.3, 8.1, 8.7], "r²SCAN+rVV10": [-0.65, 0.62, 7.0, 7.8, 8.4], "optB88-vdW": [-0.62, 0.6, 7.1, 7.9, 8.5], "RPBE": [-0.45, 0.7, 6.1, 7.1, 7.8], "bonds_at_the_saddle": "N–H 1.22 Å, N–H 1.45 Å", "log10_prefactor": 13.2}, {"step": "NH3* → NH2* + H*", "rev-vdW-DF2": [-0.83, 0.76, 5.8, 6.9, 7.7], "r²SCAN+rVV10": [-0.9, 0.78, 5.7, 6.8, 7.6], "optB88-vdW": [-0.82, 0.82, 5.2, 6.4, 7.3], "RPBE": [-0.65, 0.92, 4.1, 5.5, 6.5], "bonds_at_the_saddle": "N–H 1.33 Å", "log10_prefactor": 13.6}, {"step": "NH3* → NH3(g)", "rev-vdW-DF2": [1.12, 1.12, 4.3, 6.2, 7.5], "r²SCAN+rVV10": [1.21, 1.21, 3.3, 5.4, 6.8], "optB88-vdW": [1.12, 1.12, 4.3, 6.2, 7.4], "RPBE": [0.67, 0.67, 9.1, 10.2, 10.8], "log10_prefactor": 16.0}], "(Cp)*": [{"step": "(Cp)* → CHCHCHCHCH*", "values": "as above"}, {"step": "(Cp)* → cyclo[CCHCHCHCH]* + H*", "rev-vdW-DF2": [-0.31, 0.75, 6.2, 7.3, 8.2], "r²SCAN+rVV10": [-0.41, 0.75, 6.2, 7.4, 8.2], "optB88-vdW": [-0.29, 0.8, 5.7, 6.9, 7.8], "RPBE": [-0.27, 0.78, 5.9, 7.1, 8.0], "bonds_at_the_saddle": "C–H 1.51 Å", "log10_prefactor": 14.0}, {"step": "(Cp)* + O* → cyclo[CCHCHCHCH]* + OH*", "rev-vdW-DF2": [0.81, 1.51, -2.2, 0.4, 2.3], "r²SCAN+rVV10": [0.76, 1.51, -2.2, 0.4, 2.3], "optB88-vdW": [0.82, 1.55, -2.6, 0.1, 2.0], "RPBE": [0.83, 1.5, -2.1, 0.5, 2.4], "bonds_at_the_saddle": "C–H 1.58 Å, H–O 1.16 Å", "log10_prefactor": 13.7}], "CO*": [{"step": "CO* → C* + O*", "rev-vdW-DF2": [-1.73, 0.83, 3.9, 5.4, 6.4], "r²SCAN+rVV10": [-1.88, 0.9, 3.1, 4.7, 5.8], "optB88-vdW": [-1.71, 0.82, 4.0, 5.4, 6.4], "RPBE": [-1.4, 1.03, 1.8, 3.6, 4.9], "bonds_at_the_saddle": "C–O 1.88 Å", "log10_prefactor": 12.7}, {"step": "CO* → CO(g)", "values": "as above"}]}, "the_precursor_alone": {"about": "One dose and purge of the precursor on the clean face at 400 °C, in rev-vdW-DF2's simulation.", "gases_given_off_less_taken_up_per_nm2": {"CO(g)": 8.3, "H2(g)": 7.2, "MoHCp(CO)3(g)": -3.1, "CpH(g)": 0.72, "C2H2(g)": 0.03}, "left_on_each_nm2": {"C2*": 6.2, "O*": 1.1, "C*": 0.82}, "one_of_its_routes": "MoHCp(CO)3(g) → Mo(s) + CpH(g) + 3 CO(g)", "steps": [{"step": "MoHCp(CO)3(g) → MoHCp(CO)3*", "values": "as above"}, {"step": "MoHCp(CO)3* → MoCp(CO)3* + H*, with no saddle by assumption", "values": "as above"}, {"step": "MoCp(CO)3* → MoCp(CO)2* + CO*", "values": "as above"}, {"step": "MoCp(CO)2* + H* → MoHCp(CO)2*", "values": "as above"}, {"step": "MoHCp(CO)2* → MoHCp(CO)* + CO*", "values": "as above"}, {"step": "MoHCp(CO)* → MoH(Cp)* + CO*", "values": "as above"}, {"step": "MoH(Cp)* → Mo(Cp)* + H*", "values": "as above"}, {"step": "Mo(Cp)* → Mo* + (Cp)*", "values": "as above"}, {"step": "(Cp)* + H* → CpH*", "rev-vdW-DF2": [0.68, 0.93, 3.5, 5.2, 6.4], "r²SCAN+rVV10": [0.73, 0.98, 2.9, 4.7, 6.0], "optB88-vdW": [0.66, 0.98, 3.0, 4.7, 6.0], "RPBE": [0.63, 0.95, 3.3, 5.0, 6.2], "bonds_at_the_saddle": "C–H 1.48 Å", "log10_prefactor": 13.3}, {"step": "CpH* → CpH(g)", "rev-vdW-DF2": [2.52, 2.52, -8.9, -4.2, -0.9], "r²SCAN+rVV10": [2.81, 2.81, -12.0, -6.7, -3.1], "optB88-vdW": [2.36, 2.36, -7.2, -2.8, 0.3], "RPBE": [1.12, 1.12, 6.1, 8.1, 9.6], "log10_prefactor": 18.0}, {"step": "CO* → CO(g)", "times": "3", "values": "as above"}, {"step": "Mo* → Mo(s)", "values": "as above"}]}, "by_thermodynamics": {"about": "Each reactant's most favourable overall reaction by itself or with the film, whatever its rate, among the calculated solids and this network's gases, by rev-vdW-DF2's free energy at 300 °C.", "MoHCp(CO)3": {"reaction": "33/2 Mo(s) + MoHCp(CO)3(g) → 8 Mo2C(s) + 3/2 MoO2(s) + 3 H2(g)", "electronic energy, and free energy at 200, 300 and 400 °C with each gas at 1 bar, in eV": {"rev-vdW-DF2": [-9.75, -10.88, -10.96, -11.05], "r²SCAN+rVV10": [-9.44, -10.58, -10.65, -10.75], "optB88-vdW": [-9.63, -10.77, -10.84, -10.93], "RPBE": [-5.79, -6.93, -7.0, -7.09]}, "agreement": "The functionals agree on the sign at 300 °C, where they differ by up to 3.96 eV, or 40% of its mean size."}, "O2": {"reaction": "Mo(s) + O2(g) → MoO2(s)", "electronic energy, and free energy at 200, 300 and 400 °C with each gas at 1 bar, in eV": {"rev-vdW-DF2": [-6.27, -5.32, -5.13, -4.94], "r²SCAN+rVV10": [-6.48, -5.53, -5.34, -5.15], "optB88-vdW": [-6.56, -5.61, -5.42, -5.23], "RPBE": [-5.19, -4.23, -4.04, -3.86]}, "agreement": "The functionals agree on the sign at 300 °C, where they differ by up to 1.38 eV, or 28% of its mean size."}, "NH3": {"reaction": "2 Mo(s) + NH3(g) → Mo2N(s) + 3/2 H2(g)", "electronic energy, and free energy at 200, 300 and 400 °C with each gas at 1 bar, in eV": {"rev-vdW-DF2": [-0.29, -0.78, -0.82, -0.86], "r²SCAN+rVV10": [-0.12, -0.61, -0.64, -0.69], "optB88-vdW": [-0.35, -0.84, -0.88, -0.92], "RPBE": [0.37, -0.12, -0.16, -0.2]}, "agreement": "The functionals agree on the sign at 300 °C, where they differ by up to 0.72 eV, or 115% of its mean size."}}, "decomposition_in_the_gas": {"method": "Single points in Gaussian bases in our DFT code, on PBE0-D3(BJ) structures, for the single steps that a search with the learned potential OrbMol-v2 found likeliest. Saddles have transition-state theory's rates, and bonds that break without one a ceiling, from rejoining at every collision. The rates are for 10 Pa of the vapour in 100 Pa of N2, and are forward ones alone, so less is lost where the products rejoin. Surfaces, chains and routes of several steps aren't counted, and can be far faster. Against 5 measured rates of silanes' and aluminium alkyls' eliminations at high pressure, the rates were off by a mean factor of 18.1 in ωB97M-V, 19.8 in PBE0-D3(BJ) and 86.0 in r²SCAN-D4. As free-energy barriers, in ωB97M-V, 8 differences between them of over 0.2 eV (0.68 on average) were 29% off, and 100% had the right sign. So ωB97M-V missed our pass mark (tenfold, with differences under 50% off and 85% right in sign). No transition metal's rate was checked, nor the slowing at low pressure. These rates aren't in the simulation.", "MoHCp(CO)3": {"fastest_at_400_°C": "MoHCp(CO)3 → MoHCp(CO)2 + CO", "log10 of a ceiling on the calculated channels' forward rate per second at 200, 300 and 400 °C": {"ωB97M-V": [-4.3, -0.5, 2.2], "PBE0-D3(BJ)": [-7.6, -3.2, -0.1], "r²SCAN-D4": [-8.1, -3.6, -0.4], "ωB97M(2)": [-6.0, -1.8, 1.1], "CCSD(T)": [-5.2, -1.2, 1.6]}}, "O2": {"fastest_at_400_°C": "O2 → 2 O", "log10 of a ceiling on the calculated channels' forward rate per second at 200, 300 and 400 °C": {"ωB97M-V": [-48.3, -38.7, -32.0], "PBE0-D3(BJ)": [-49.1, -39.4, -32.5], "r²SCAN-D4": [-51.4, -41.2, -34.1], "ωB97M(2)": [-47.9, -38.4, -31.7], "CCSD(T)": [-45.8, -36.6, -30.2]}}, "NH3": {"fastest_at_400_°C": "NH3 → NH2 + H", "log10 of a ceiling on the calculated channels' forward rate per second at 200, 300 and 400 °C": {"ωB97M-V": [-38.2, -29.6, -23.6], "PBE0-D3(BJ)": [-36.8, -28.6, -22.7], "r²SCAN-D4": [-36.3, -28.1, -22.3], "ωB97M(2)": [-38.4, -29.8, -23.8], "CCSD(T)": [-37.9, -29.4, -23.5]}}}}, "simulated_growth": {"about": "Simulated every 25 °C. Growth is the metal's atoms a nm² in the last cycle, and counts from 0.15. It's unlimited, as in chemical vapour deposition, if it's over 30 or if a dose of the precursor by itself still deposits over a quarter as much after 200 to 1,900 s of it, on the shared steps, which lack any traps or routes that this cycle's add. That deposit may then still be changing, by tenfold or more. What one reactant deposits otherwise is named at about that share, and etching is a net loss of the metal. Such rates assume an endless supply of gas. Self-limited growth needn't be saturated, since the cycle may clear the residues that stop a reactant by itself. A window is where growth is self-limited, the metal's share of the deposit is within 9 at.% of the film's, the precursor doesn't go on depositing with its residues, and no foreign solid is named. One is named only if it's favoured at the end of every dose (in unlimited growth, of the precursor's), among the elements and the incomplete set of compounds, nearly all binary, that were calculated. The face also has to hold over one atom a nm² of each of its foreign elements, even if only in whole ligands, so a solid may be favoured within a window too. Of several, the one that gains most for each of its atoms is named, though another may be more stable. Where the cycles swing, and no solid passes that test in all of them, one that passes it in over half of them is named. Wherever growth passed those tests as self-limited, up to five cycles were also run with the precursor's dose 100 times as long, and likewise with that of any co-reactant with Al or Zn. The precursor's part of a deposit is its metal, and that co-reactant's is all the rest. Unless that part was then under 4.5 atoms a nm², or under 7.5 times the usual growth, whole runs followed with the dose 10 and 100 times as long, and one that swings gives its mean. A rise from one length to the next is steep if each usual dose's length adds over 0.15 atoms a nm², and over a quarter of the usual growth. Growth doesn't count as self-limited where that part passes 45 atoms a nm² (80 for the precursor on a metal, with a co-reactant of Si or B, or with one of Al or Zn where the precursor alone deposits under 0.15) with or after a steep rise, even if it then levels off. Where the hundredfold dose gave under 45, but over 13.5 and over 22.5 times the usual growth, a dose 1,000 times as long was run too, which counts only if its own rise is steep. All those runs start from the clean face, which a longer dose can poison sooner, so a rise can be missed. The amounts are given up to 400 °C, and not for the further runs. All four functionals put every checked deposition from a halide, a carbonyl or RuO4 too far uphill, by about half of its enthalpy's mean size, so a lack of growth, or etching, may be false even where they agree.", "doubt": "The precursor's carbon has no sink in the model's main runs, so any that stays shuts the face, and limits the growth by assumption. A lack of deposition by the precursor alone, or a window's upper end, is therefore no sign that it's stable. In the other limit, if its carbon can also become graphite with no barrier, which may be too easy, the precursor alone first goes on depositing at 250 °C in rev-vdW-DF2. Only bare C atoms and chains become graphite, so any other fragments can jam the face, and delay that by over 100 K. Growth counts as self-limited at 250 to 650 °C in RPBE, though it's unlimited at a lower temperature. Only thresholds tell the two apart, so it may still rise in step with the dose. Near or below the simulated amounts of O*, DFT's layers rebuild the face or react, so their saturation is unsure, and a real face may go on reacting. Whether rev-vdW-DF2 has a window rests on which adsorbates are assumed to crowd each other.", "rev-vdW-DF2": {"outcomes": {"50 to 200 °C": "no growth of Mo, with solid MoO2 favoured", "225 to 350 °C": "self-limited growth, with solid MoO2 favoured", "375 to 650 °C": "self-limited growth"}, "°C": [100, 150, 200, 250, 300, 350, 400], "Mo in a cycle": [0, 0, 0, 2.8, 5.9, 4.5, 3.8], "Mo from the precursor alone, with no sink for its carbon": [0, 0, 0.027, 0, 0, 0, 0], "Mo from the precursor alone, if its residues can form solids, and its carbon graphite, with no barrier": [0, 0, 0.021, 0.62, 7.1, 100, 1000], "C left in broken ligands by its first dose": [0, 0.014, 0.25, 3.3, 14, 14, 13], "at_200_°C_where_the_cycles_give_no_growth": {"left_on_each_nm2": {"O*": 16, "MoO(Cp)*": 2.5}, "most_limiting_step": "Mo(Cp)* → Mo* + (Cp)*, in the dose and purge of MoHCp(CO)3. Its barrier on the bare face is 0.15 eV. Made ten times faster both ways, it raises the growth a few cycles later from 0.00099 to 0.005, the most of 33 tried that pile up no residue. Over the last 20 of 200 more cycles the mean growth is 0.005 with that haste, and 0.00099 without. It makes a bare adatom, which real growth may not need."}}, "r²SCAN+rVV10": {"outcomes": {"50 to 225 °C": "no growth of Mo, with solid MoO2 favoured", "250 to 400 °C": "self-limited growth, with solid MoO2 favoured", "425 to 650 °C": "self-limited growth"}, "°C": [100, 150, 200, 250, 300, 350, 400], "Mo in a cycle": [0, 0, 0, 2.0, 4.6, 6.5, 4.9], "Mo from the precursor alone, with no sink for its carbon": [0, 0, 0.0055, 0.027, 0, 0, 0], "Mo from the precursor alone, if its residues can form solids, and its carbon graphite, with no barrier": [0, 0, 0.0053, 0.14, 2.5, 32, 400], "where_the_layer_swings_from_cycle_to_cycle_so_that_the_last_ones'_mean_is_given": "250 °C", "C left in broken ligands by its first dose": [0, 0, 0.047, 0.86, 11, 14, 13], "at_225_°C_where_the_cycles_give_no_growth": {"left_on_each_nm2": {"O*": 16, "MoO(Cp)*": 2.5, "H*": 0.28}, "most_limiting_step": "Mo(Cp)* → Mo* + (Cp)*, in the dose and purge of MoHCp(CO)3. Its barrier on the bare face is 0.18 eV. Made ten times faster both ways, it raises the growth a few cycles later from 0.015 to 0.065, the most of 30 tried that pile up no residue. Over the last 20 of 200 more cycles the mean growth is 0.065 with that haste, and 0.015 without. It makes a bare adatom, which real growth may not need."}}, "optB88-vdW": {"outcomes": {"50 to 200 °C": "no growth of Mo, with solid MoO2 favoured", "225 to 375 °C": "self-limited growth, with solid MoO2 favoured", "400 to 650 °C": "self-limited growth"}, "°C": [100, 150, 200, 250, 300, 350, 400], "Mo in a cycle": [0, 0, 0, 5.5, 5.6, 4.2, 3.6], "Mo from the precursor alone, with no sink for its carbon": [0, 0, 0.0061, 0, 0, 0, 0], "Mo from the precursor alone, if its residues can form solids, and its carbon graphite, with no barrier": [0, 0, 0.14, 3.4, 30, 79, 420], "C left in broken ligands by its first dose": [0, 0.023, 0.58, 13, 14, 14, 13], "at_200_°C_where_the_cycles_give_no_growth": {"left_on_each_nm2": {"O*": 16, "MoO(Cp)*": 2.5}, "most_limiting_step": "Mo(Cp)* → Mo* + (Cp)*, in the dose and purge of MoHCp(CO)3. Its barrier on the bare face is 0.11 eV. Made ten times faster both ways, it raises the growth a few cycles later from 0.00066 to 0.0019, the most of 24 tried that pile up no residue. Over the last 20 of 200 more cycles the mean growth is 0.0019 with that haste, and 0.00066 without. It makes a bare adatom, which real growth may not need."}}, "RPBE": {"outcomes": {"50 to 175 °C": "no growth of Mo, with solid Mo4O11 favoured", "200 °C": "self-limited growth, with solid Mo4O11 favoured", "225 °C": "unlimited growth, with solid C favoured", "250 to 300 °C": "self-limited growth, with solid Mo4O11 favoured", "325 to 650 °C": "self-limited growth"}, "°C": [100, 150, 200, 250, 300, 350, 400], "Mo in a cycle": [0, 0, 12, 20, 6.3, 3.7, 3.1], "Mo from the precursor alone, with no sink for its carbon": [0, 0.011, 0.01, 0, 0, 0, 0], "the same if its residues can form solids": [0, 0.018, 0.018, 0.36, 1.2, 0, 0.0056], "Mo from the precursor alone, if its residues can form solids, and its carbon graphite, with no barrier": [0, 0.35, 10, 170, 1000, 7200, 26000], "still_changing_in_the_last_cycle": "50 °C", "earlier_cycles_that_did_grow_where_the_last_doesn't,_if_ten_or_more": {"175 °C": 12}, "C left in broken ligands by its first dose": [0, 0.94, 12, 14, 14, 14, 14], "at_175_°C_where_the_cycles_give_no_growth": {"left_on_each_nm2": {"O*": 14, "MoO(Cp)*": 2.4}, "most_limiting_step": "Mo(Cp)* → Mo* + (Cp)*, in the dose and purge of NH3. Its barrier on the bare face is 0.11 eV. Made ten times faster both ways, it raises the growth a few cycles later from 2e-06 to 9.8e-06, the most of 1 tried that pile up no residue. Over the last 20 of 200 more cycles the mean growth is 1.1e-05 with that haste, and 2.1e-06 without. It makes a bare adatom, which real growth may not need."}}, "rev-vdW-DF2, if every adsorbate crowds every other": {"50 to 75 °C": "no growth of Mo, with solid MoO2 favoured", "100 to 275 °C": "no growth of Mo, with solid C favoured", "300 to 650 °C": "no growth of Mo, with solid MoO2 favoured"}}, "one_simulated_cycle": {"about": "Cycle 3 of rev-vdW-DF2's simulation at 400 °C, on each nm². Only the largest amounts are given.", "doses": [{"dose": "MoHCp(CO)3", "gases_given_off_less_taken_up": {"CO(g)": 11, "H2(g)": 8.7, "MoHCp(CO)3(g)": -3.8, "CO2(g)": 0.9, "CpH(g)": 0.8, "C2H2(g)": 0.013}, "left_after_its_purge": {"O*": 14, "C2*": 6.4, "C*": 0.84, "CCHCHCC*": 0.2}}, {"dose": "O2", "gases_given_off_less_taken_up": {"O2(g)": -15, "CO2(g)": 14, "CO(g)": 0.45, "H2(g)": 0.2}, "left_after_its_purge": {"O*": 15}}, {"dose": "NH3", "gases_given_off_less_taken_up": {"O2(g)": 0.04}, "left_after_its_purge": {"O*": 15}}]}, "simulated_window_up_to_400_°C": {"rev-vdW-DF2": "375 to 400 °C", "r²SCAN+rVV10": "none", "optB88-vdW": "400 °C", "RPBE": "325 to 400 °C", "agreement": "The functionals disagree on whether there is one.", "rev-vdW-DF2, if every adsorbate crowds every other": "none", "what the precursor's own deposition leaves of each window if its carbon can also become graphite with no barrier": {"rev-vdW-DF2": "none", "optB88-vdW": "none", "RPBE": "none"}, "caveat": "Within rev-vdW-DF2's window, a long dose of the precursor by itself favours solid C. It might go on decomposing on that solid, which the model can't show, so a real window may end far lower.", "solids_within_a_cycle": "At 400 °C rev-vdW-DF2 favours solid C after MoHCp(CO)3, by 1.32 eV an atom; and MoO2 after O2, by 1.51 eV an atom; and MoO2 after NH3, by 1.24 eV an atom. The model keeps such atoms on top, for another dose to remove, so a real film may be less pure, or that solid.", "self-limited growth, without the window's other conditions": {"rev-vdW-DF2": "225 to 400 °C", "r²SCAN+rVV10": "250 to 400 °C", "optB88-vdW": "225 to 400 °C", "RPBE": "200 and 250 to 400 °C"}}}